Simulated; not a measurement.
{"formula": "CaLa2MoO6", "space_group": "P2_1/c", "property": "magnetic ordering temperature, exchange couplings and magnons", "method": {"name": "r²SCAN+U (U = 2.7 eV on Mo) fit to collinear orders' energies, with a classical Monte Carlo", "program": "The DFT code and UppASD 6.0.2", "known_error": "On oxides and fluorides with a U it was mostly too low, and came within a quarter of the measured ordering temperature for 7 of 9 in our first test but only 1 of 11 in a second, where it gave 0.1 to 2 times the measured one, and it was far too high for a ferromagnetic iodide."}, "notes": ["These values belong to the calculated collinear order, which may well not be the real one, and another order would have others.", "The couplings are from the energies of collinear orders, with the relaxed crystal held. 17 runs were made, in cells of up to 40 atoms. The k-meshes have 16 to 36 points.", "The model leaves out anisotropy, which can hold a collinear order against a small gain.", "The Curie–Weiss temperature is much rougher than an ordering temperature, and can have the wrong sign where couplings compete.", "A coupling's neighbours are the number of such pairs that an atom of its first site has, on average.", "With the same couplings, quantum spins S would have mean-field and Curie–Weiss temperatures (S + 1)/S times as large as these classical ones.", "With a U the couplings and magnons may still be too strong. Classical spins order too low, which can hide that in the temperature.", "The remaining notes are on the crystal's structure and ground state.", "The gap in r²SCAN+U may be too narrow, but a U on Mo or W can also open a gap in a crystal that is really a metal.", "r²SCAN+U can choose the wrong magnetic order, or give one to a crystal that really has none."], "caution": "Some of these results are doubtful; see the notes after them.", "values": {"neel_temperature_K": null, "mean_field_temperature_K": null, "curie_weiss_temperature_K": -4.4, "model_keeps_the_order": false, "magnon_bandwidth_meV": null, "mean_spins_with_what_they_induce_μB": {"Mo": 2.0}, "chief_couplings": [{"pair": "Mo–Mo", "distance_Å": 5.76, "neighbours": 2, "spins": "parallel", "J_meV": 0.11}, {"pair": "Mo–Mo", "distance_Å": 5.81, "neighbours": 4, "spins": "half opposed", "J_meV": -0.03}, {"pair": "Mo–Mo", "distance_Å": 5.84, "neighbours": 4, "spins": "half opposed", "J_meV": 0.06}, {"pair": "Mo–Mo", "distance_Å": 5.97, "neighbours": 2, "spins": "opposed", "J_meV": -0.64}, {"pair": "Mo–Mo", "distance_Å": 8.18, "neighbours": 2, "spins": "parallel", "J_meV": -0.01}, {"pair": "Mo–Mo", "distance_Å": 8.29, "neighbours": 2, "spins": "opposed", "J_meV": -0.08}]}, "structure": {"cell": {"a": 5.756, "b": 5.966, "c": 10.032, "beta": 125.34}, "sites": [["Ca", "2a", 0, 0, 0], ["La", "4e", 0.2649, 0.0548, 0.7468], ["Mo", "2d", 0.5, 0, 0.5], ["O", "4e", 0.1531, 0.044, 0.2675], ["O", "4e", 0.2628, 0.6866, 0.0585], ["O", "4e", 0.386, 0.2179, 0.0636]], "relaxed_in": "r²SCAN+U (U = 2.7 eV on Mo)", "starting_structure": "a calculated one from the Alexandria database"}, "ground_state": {"method": "r²SCAN+U", "program": "dft", "energy_above_hull_meV_per_atom": 1, "magnetic_order": "antiferromagnetic"}, "notes_on_the_results": {"notes": ["They are fitted to E = −Σ J e·e over pairs of unit vectors, so a positive J favours parallel spins. There are 6 couplings, out to 8.3 Å, which take in those of longer bonds. The fit has no separate term for one bond within that reach, at 8.29 Å, so its coupling is either missing or taken in by others. The fit misses the energies by 0.00 meV per spin, where those energies span 1.7 meV per spin.", "All of one atom's couplings add up to: Mo +1.65 meV. In such a sum each counts as positive where it favours this order. In the model, parallel spins lie 1.4 meV per spin above this order, with the structure held.", "Cooled in UppASD, the model ends in a spiral or canted state, 0.02 meV per spin below this order. That gain is 2.4% of the cooled state's energy. In that state the Mo–Mo pairs at 5.84 Å that are opposed in this order have a mean cosine of 0.00, and the Mo–Mo pairs at 5.84 Å that are parallel in this order have a mean cosine of 0.00.", "In a classical Monte Carlo (UppASD) the cooled state orders at 3.1 K, against 6.5 K in mean field. Since that state isn't the collinear order that was calculated, neither of its temperatures is given as a value. In one direction its order has next to no stiffness, since its layers or chains are hardly coupled or since couplings cancel, and a lone layer or chain of such spins never quite orders. So the Monte Carlo's figure is only an estimate: the temperature at which the order spreads across the finite sample that was simulated, or across one of its layers. Whether and where the real crystal orders would depend on its anisotropy and on quantum fluctuations, which are left out."]}, "run_times": {"this_property": ["r²SCAN+U single point, 16 runs (spin-polarised): from 14 s (20 atoms, 36 k-points) to 28 s (40 atoms, 16 k-points) on 16 vCPUs (AMD EPYC), summing to 5.9 min.", "r²SCAN+U single point (20 atoms, 36 k-points, spin-polarised): 31 s on 4 vCPUs (AMD EPYC).", "UppASD, classical Heisenberg Monte Carlo temperature scan with the model's ground state (4 spins and 32 couplings per cell, supercells of some thousands of spins): 31 s on 16 vCPUs (Intel Xeon).", "Together these used 1.7 vCPU-hours."]}}